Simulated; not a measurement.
{"formula": "LaNi4Sn", "space_group": "Cmmm", "property": "surface energy and work function", "of": {"face": "(0 1 0)", "terminations": ["Ni, with 2 Ni at 0.55 Å beneath it as cut", "LaSn, with Ni at 1.67 Å beneath it as cut"]}, "method": {"name": "r²SCAN on a slab", "program": "dft", "known_error": "In our r²SCAN tests, work functions were 0.2 eV too low on average and up to 0.7 (37 faces of 16 crystals), and five elements' mean surface energies within 21% of measurement; compounds' are untested."}, "notes": ["The slab has no spin, so any moment that Ni would take up at the face is left out.", "The surface stress is rough: in our test on one face of a metal, it went from 0.8 to 1.9 N/m with the mesh and the thickness.", "The cut breaks 32.6 La–Ni (2.77 to 3.29 Å) and 18.6 Ni–Sn (2.57 to 2.65 Å) bonds per nm², for the two new faces together.", "The slab's two sides differ, so its energy and stress are their means, and any pair of numbers is in the order of the terminations.", "The slab is bare and stoichiometric. A learned potential (PET-OMat) chose its cut and starting positions, from which r²SCAN relaxed it, with its middle held. A reconstruction may have been missed, and no other thickness was tried.", "The values leave out spin–orbit coupling."], "structure": {"cell": {"a": 5.204, "b": 8.868, "c": 4.122}, "sites": [["La", "2a", 0, 0, 0], ["Ni", "4f", 0.25, 0.25, 0.5], ["Ni", "4i", 0, 0.3121, 0], ["Sn", "2c", 0.5, 0, 0.5]], "relaxed_in": "r²SCAN", "starting_structure": "a guess, made by putting other elements into another crystal's structure, and relaxing or resizing it with learned potentials", "slab": {"atoms": 24, "thickness_A": 17.7, "surface_cell": {"a": 4.12, "b": 5.2, "gamma": 90.0}}}, "values": {"mean_surface_energy_J_per_m2": 1.34, "work_function_eV": [5.07, 3.34], "mean_tensile_surface_stress_averaged_over_directions_N_per_m": 1.5, "outer_atoms_move_out_from_slab_middle_A": [{"Ni": -0.29}, {"La": -0.17, "Sn": 0.03}]}, "ground_state": {"method": "r²SCAN", "program": "dft", "energy_above_hull_meV_per_atom": 31, "magnetic_order": "none"}, "run_times": {"this_property": ["The learned potential PET-OMat, first guess at the structure, which DFT may not use (6 atoms): 7 s on 4 vCPUs (AMD EPYC).", "The learned potential PET-OMat, screening and relaxations of candidate slabs, 3 runs (at most 112 atoms): from 43 s (1 face) to 3.7 min (12 faces) on 16 vCPUs (AMD EPYC), summing to 5.5 min.", "r²SCAN relaxation in a fixed cell, 4 runs (cell with vacuum): from 46 s (24 atoms, 64 k-points, 6 steps) to 94 s (48 atoms, 36 k-points, 6 steps) on 16 vCPUs (AMD EPYC), summing to 4.0 min.", "r²SCAN single point, 7 runs: from 10 s (6 atoms, 2,310 k-points) to 3.2 min (48 atoms, 81 k-points, cell with vacuum) on 16 vCPUs, summing to 8.5 min.", "r²SCAN single point (6 atoms, 1,936 k-points): 44 s on 4 vCPUs (Intel Xeon).", "Together these used 4.8 vCPU-hours.", "These runs were for 4 cuts of its faces together."]}}